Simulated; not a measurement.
{"formula": "KCoRhSe3", "space_group": "P2_1/m", "property": "band gap", "method": {"name": "HSE06, without phonons or spin–orbit coupling", "program": "dft", "known_error": "In our tests on 44 magnetic insulators of 3d metals, HSE06 missed the measured gap, mostly an edge of absorption, by 0.7 eV on average, and was usually too wide."}, "notes": ["Whether the gap is direct is judged in the zone of the magnetic cell, which is twice as large as the crystal's primitive cell and folds its bands.", "HSE06 can open a false gap in a magnetic chalcogenide, pnictide or intermetallic compound of V, Cr, Fe, Co or Ni that is really a metal, or make a real gap far too wide: in one of our tests three times the measured one.", "The remaining notes are on the crystal's structure and ground state.", "r²SCAN's large moments can open a gap in a chalcogenide or pnictide of Fe, Co or Ni that is really a metal, as FeSe is, though a real gap may also be over twice as wide.", "r²SCAN can choose the wrong magnetic order, or give one to a crystal that really has none.", "r²SCAN puts the magnetic metals Cr, Fe and Co too low in energy beside many of their compounds, so this crystal's energy above the hull may be too high."], "caution": "The crystal's structure or ground state is in some doubt; see the notes after the results.", "structure": {"cell": {"a": 8.398, "b": 3.782, "c": 9.478, "beta": 113.43}, "sites": [["K", "2e", 0.2302, 0.25, 0.2546], ["Co", "2e", 0.0832, 0.25, 0.6], ["Rh", "2e", 0.6739, 0.25, 0.1535], ["Se", "2e", 0.127, 0.25, 0.8614], ["Se", "2e", 0.53, 0.25, 0.8694], ["Se", "2e", 0.768, 0.25, 0.4488]], "relaxed_in": "r²SCAN", "starting_structure": "a calculated one from the Alexandria database"}, "values": {"band_gap_eV": 1.74, "gap_type": "indirect", "least_direct_gap_eV": 1.94}, "ground_state": {"method": "r²SCAN", "program": "dft", "energy_above_hull_meV_per_atom": 2, "band_gap_eV": 0.67, "magnetic_order": "antiferromagnetic"}, "notes_on_the_results": {"notes": ["The remaining notes are on the crystal's structure and ground state.", "In its magnetic order, a distortion strains the crystal by up to 1.0% and shifts atoms by up to 0.08 Å, which is averaged out in the structure that is given."]}, "run_times": {"this_property": ["HSE06 single point with band energies (24 atoms, 18 k-points, bands at 8 k-points, spin-polarised): 3.1 min on 32 vCPUs (Intel Xeon)."]}}